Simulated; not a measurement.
{"material": "amorphous SiO₂/largely crystalline HfO₂ with an oxide layer of 50% Na and 50% Ti", "family": "dipole layers between amorphous silica and largely crystalline hafnia", "design": {"dopant": "Ti", "codopant": "Na", "share": 50}, "added_cations_1e14_per_cm2": {"Na": 3.63, "Ti": 3.63}, "method": "Learned potentials made this structure. NEP89 quenched the two films, and PET-MAD relaxed them, and then, with every mass set to 25 u, melted the middle of the stack at 5000 K, held it at 3200 K for 4.5 ps, cooled it to 1400 K in 9 ps and then to 100 K, and relaxed it. r²SCAN at 500 eV (PAW, Γ point, dipole correction) then relaxed it for up to 12 steps, towards 0.12 eV/Å. Atoms tagged 0 stayed where the potentials put them, and those tagged 2 moved as one body. The undoped stacks' and crystalline oxides' values were calculated beforehand in the DFT code, with the same PAW files. A threshold shift is the vacuum step of a blank, which is the same stack with a layer of HfO₂, less this stack's.", "check_against_measurements": "This method missed its check: for six elements, differences between mean shifts were 0.32 V off, where 0.25 was allowed and predicting no change gives 0.44. That supports a large change's direction, and not its size. The other quantities are unchecked. No measured shift was compared for Na. Measured with Ti alone, in other stacks: about +0.25 V for 1 nm of its oxide (Maeng et al., Applied Physics Letters 96, 082905, 2010).", "limits": "There is no silicon channel, gate metal or fixed charge, and the layer was put at the interface by hand. The potentials have no explicit long-range electrostatics. PET-MAD's energies favour large dipoles more than r²SCAN's do, so it probably exaggerates differences between layers. The slab's free faces can set its gap. The melt's height is fixed by an assumed volume for each oxide, which the added thickness mostly repeats.", "note": "This is one small glass. Its step scatters from glass to glass by 0.6 to 1.2 V, depending on the layer, so only the mean of many is a prediction. A state's shares are as the DFT code divides it among the atoms, and another division would give other shares.", "zero_of_the_shifts": "The blank only adds HfO₂ to HfO₂, which should shift nothing, yet its vacuum step lies 0.26 ± 0.05 V from that of the stack with no layer, for an unknown cause. So the zero of these shifts is unsure by about that much, and those from the blank were mostly more negative than the measured ones.", "threshold_shift_of_all_cells_V": {"mean": -0.97, "standard_error": 0.075, "cells": 127, "mean_from_the_stack_with_no_layer": -0.704}, "r2SCAN": {"vacuum_step_hafnia_less_silica_eV": -0.619, "slab_gap_eV": 3.632, "highest_filled_state_shares": {"Si": 0.0, "O": 0.95, "Hf": 0.05, "Na": 0.0, "Ti": 0.0}, "lowest_empty_state_shares": {"Si": 0.0, "O": 0.19, "Hf": 0.04, "Na": 0.0, "Ti": 0.77}, "threshold_shift_V": -1.473, "largest_force_left_eV_per_angstrom": 0.075, "dopants": {"Na": {"effective_coordination_number": 4.05, "oxygen_bond_angstrom": 2.377, "share_of_its_oxygens_on_Si": 0.69, "share_of_its_oxygens_on_Hf": 0.5}, "Ti": {"effective_coordination_number": 4.61, "oxygen_bond_angstrom": 1.896, "share_of_its_oxygens_on_Si": 0.32, "share_of_its_oxygens_on_Hf": 0.74}}, "Si_O_Si_bridges": 42, "oxygens_on_one_Si": 12, "O_O_bonds": 0}, "structure_from_the_learned_potentials": {"cell_angstrom": [10.5, 10.5, 29.0], "elements": "Si O Si Si Si O O O O Si O O Si O O O O O Si O O Si O O Si Si O Si O Si O O O O Si O O Si O Si O O O Si Si O Si Si Si O Si O O O Si O O O O O O O O Si O O O O O Si O O O Hf Hf Hf Hf Hf Hf O Hf O Hf O O O O O Hf Hf O O O O Hf O O O Hf O O O O O Hf O O O O Hf Hf Hf Hf O O O O O O O O Hf O Hf O O O Hf O O O O Hf O O O O Hf O Hf O O Hf O Na O Na O Na O Na O O Ti O Ti Ti O O O O Ti", "tags": "111101100011101111100011001001100010010001111001001111000110010000110111121221211111212122211222211112121211212212112211112112211122112222221222111111111111111111", "positions_angstrom": [[9.584, 8.331, 12.012], [9.596, 9.953, 12.024], [6.8, 7.252, 12.188], [2.696, 7.921, 9.57], [8.864, 7.868, 6.592], [10.115, 1.958, 12.066], [2.114, 7.543, 11.002], [5.533, 2.681, 6.93], [7.373, 4.471, 6.29], [2.384, 2.802, 9.145], [10.295, 1.004, 17.966], [9.275, 3.927, 10.58], [5.635, 4.572, 11.933], [10.433, 10.126, 8.821], [3.418, 9.4, 9.681], [8.729, 1.126, 10.041], [9.446, 7.832, 10.464], [3.181, 1.591, 9.932], [8.079, 7.418, 9.658], [9.747, 3.645, 5.641], [7.304, 3.575, 8.734], [9.928, 2.061, 6.021], [6.946, 5.589, 12.132], [0.386, 7.852, 12.818], [4.35, 5.27, 9.05], [6.373, 3.944, 7.44], [5.418, 9.712, 15.808], [0.784, 9.171, 7.808], [3.167, 4.187, 8.93], [7.41, 5.888, 16.11], [3.846, 7.957, 15.232], [6.188, 0.344, 5.911], [8.029, 0.079, 7.756], [1.421, 7.861, 8.494], [0.11, 3.361, 11.328], [2.064, 2.247, 7.682], [4.922, 0.519, 8.264], [5.92, 1.276, 12.134], [10.311, 8.581, 6.672], [8.949, 4.845, 6.422], [3.718, 6.763, 9.129], [0.195, 5.162, 15.109], [8.281, 7.739, 12.834], [8.534, 4.483, 9.27], [4.205, 0.337, 9.685], [1.906, 10.106, 7.125], [2.13, 1.106, 6.549], [8.967, 0.882, 11.619], [5.07, 1.144, 6.764], [5.334, 5.141, 7.781], [2.035, 7.796, 12.606], [2.568, 6.454, 13.355], [5.364, 0.537, 10.798], [7.848, 5.847, 9.695], [7.746, 10.481, 6.151], [3.649, 1.097, 5.965], [9.071, 6.394, 5.917], [5.081, 4.903, 10.451], [5.942, 2.946, 12.055], [9.815, 1.931, 7.65], [0.899, 1.515, 5.55], [5.134, 0.656, 13.384], [9.45, 4.824, 7.98], [9.256, 0.728, 8.589], [8.181, 7.773, 8.077], [7.981, 8.925, 5.711], [4.745, 4.951, 13.188], [7.536, 0.994, 12.354], [8.751, 1.072, 5.434], [10.433, 6.366, 16.14], [6.859, 7.911, 10.652], [1.118, 3.031, 10.111], [1.136, 7.406, 16.114], [6.985, 9.158, 23.137], [4.956, 8.247, 17.158], [8.735, 6.574, 22.038], [5.232, 1.322, 22.036], [3.557, 5.306, 19.41], [5.233, 6.572, 22.04], [5.62, 7.708, 13.147], [6.924, 4.826, 19.44], [5.348, 6.193, 19.959], [1.442, 2.286, 18.111], [1.672, 6.384, 19.806], [1.732, 10.453, 23.507], [7.113, 0.895, 17.95], [10.488, 5.165, 21.559], [1.892, 3.935, 19.213], [10.484, 9.161, 23.138], [1.733, 6.572, 22.043], [10.48, 10.415, 21.554], [1.64, 1.129, 19.879], [6.025, 6.733, 15.795], [3.482, 10.41, 21.552], [10.484, 3.908, 23.14], [6.985, 2.435, 21.748], [1.731, 2.759, 23.564], [3.584, 6.653, 17.922], [8.689, 7.588, 18.336], [10.181, 3.416, 18.025], [8.75, 6.287, 19.9], [8.735, 8.01, 23.565], [8.617, 9.042, 19.765], [5.233, 10.451, 23.509], [6.861, 10.052, 19.391], [10.485, 7.691, 21.748], [1.899, 2.941, 16.255], [7.416, 5.867, 17.757], [8.732, 10.451, 23.513], [3.386, 10.341, 19.336], [8.735, 1.323, 22.038], [3.484, 9.158, 23.136], [10.414, 10.144, 19.461], [1.733, 8.012, 23.566], [5.25, 1.06, 19.855], [8.821, 6.939, 15.979], [6.986, 10.408, 21.552], [3.483, 7.684, 21.751], [5.054, 9.119, 19.138], [10.353, 8.671, 18.009], [3.453, 5.198, 15.385], [5.442, 2.15, 18.004], [10.483, 2.443, 21.745], [1.924, 4.646, 14.172], [1.725, 9.125, 19.645], [6.984, 7.685, 21.749], [8.73, 5.201, 23.51], [1.777, 7.767, 18.053], [8.733, 1.086, 19.96], [7.021, 8.551, 17.766], [5.234, 2.759, 23.562], [3.48, 5.158, 21.556], [10.474, 4.869, 19.447], [4.979, 3.869, 19.023], [6.981, 5.159, 21.554], [3.483, 2.436, 21.749], [5.232, 5.2, 23.512], [3.482, 3.907, 23.14], [8.735, 2.759, 23.566], [1.731, 1.324, 22.034], [3.124, 9.193, 17.574], [5.234, 8.01, 23.563], [6.984, 3.907, 23.138], [1.733, 5.202, 23.519], [2.013, 0.844, 12.801], [2.973, 0.355, 15.061], [9.023, 5.13, 13.457], [2.788, 2.853, 13.813], [7.391, 8.776, 14.993], [8.702, 3.74, 19.898], [6.35, 3.074, 14.535], [10.344, 6.062, 17.782], [3.399, 1.405, 17.956], [8.713, 2.313, 18.559], [7.181, 3.3, 18.028], [3.278, 2.121, 15.428], [4.424, 6.38, 14.492], [0.653, 4.317, 12.476], [4.95, 2.486, 16.083], [2.826, 9.13, 13.01], [7.646, 4.659, 15.189], [4.203, 9.703, 14.417]]}, "structure_after_r2SCAN": {"cell_angstrom": [10.5, 10.5, 29.0], "elements": "Si O Si Si Si O O O O Si O O Si O O O O O Si O O Si O O Si Si O Si O Si O O O O Si O O Si O Si O O O Si Si O Si Si Si O Si O O O Si O O O O O O O O Si O O O O O Si O O O Hf Hf Hf Hf Hf Hf O Hf O Hf O O O O O Hf Hf O O O O Hf O O O Hf O O O O O Hf O O O O Hf Hf Hf Hf O O O O O O O O Hf O Hf O O O Hf O O O O Hf O O O O Hf O Hf O O Hf O Na O Na O Na O Na O O Ti O Ti Ti O O O O Ti", "tags": "111101100011101111100011001001100010010001111001001111000110010000110111121221211111212122211222211112121211212212112211112112211122112222221222111111111111111111", "positions_angstrom": [[9.439, 8.427, 12.005], [9.567, 10.041, 12.048], [6.636, 7.373, 12.127], [2.692, 7.921, 9.571], [8.864, 7.868, 6.592], [10.088, 2.011, 12.056], [2.044, 7.528, 10.969], [5.533, 2.681, 6.93], [7.373, 4.471, 6.29], [2.384, 2.802, 9.145], [9.956, 1.346, 17.721], [9.252, 3.944, 10.566], [5.576, 4.659, 11.942], [10.433, 10.126, 8.821], [3.428, 9.396, 9.691], [8.714, 1.147, 10.029], [9.319, 7.944, 10.459], [3.161, 1.581, 9.919], [7.999, 7.445, 9.644], [9.747, 3.645, 5.641], [7.304, 3.575, 8.734], [9.928, 2.061, 6.021], [6.852, 5.716, 12.126], [0.221, 7.84, 12.758], [4.35, 5.27, 9.05], [6.373, 3.944, 7.44], [5.128, 9.916, 15.694], [0.784, 9.171, 7.808], [3.167, 4.187, 8.93], [7.168, 6.152, 15.927], [3.602, 8.117, 15.104], [6.188, 0.344, 5.911], [8.029, 0.079, 7.756], [1.421, 7.861, 8.494], [0.093, 3.412, 11.316], [2.064, 2.247, 7.682], [4.922, 0.519, 8.264], [5.872, 1.366, 12.112], [10.311, 8.581, 6.672], [8.949, 4.845, 6.422], [3.718, 6.763, 9.129], [-0.053, 5.43, 15.001], [8.081, 7.932, 12.785], [8.519, 4.505, 9.264], [4.201, 0.342, 9.685], [1.906, 10.106, 7.125], [2.13, 1.106, 6.549], [8.921, 0.956, 11.618], [5.07, 1.144, 6.764], [5.334, 5.141, 7.781], [1.865, 7.818, 12.554], [2.393, 6.496, 13.334], [5.384, 0.608, 10.76], [7.838, 5.866, 9.703], [7.746, 10.481, 6.151], [3.649, 1.097, 5.965], [9.071, 6.394, 5.917], [5.076, 4.919, 10.438], [5.9, 3.034, 12.073], [9.815, 1.931, 7.65], [0.899, 1.515, 5.55], [5.031, 0.729, 13.31], [9.45, 4.824, 7.98], [9.256, 0.728, 8.589], [8.181, 7.773, 8.077], [7.981, 8.925, 5.711], [4.655, 5.046, 13.17], [7.49, 1.085, 12.344], [8.751, 1.072, 5.434], [10.147, 6.69, 15.934], [6.726, 7.935, 10.556], [1.119, 3.063, 10.117], [0.81, 7.771, 15.887], [6.629, 9.472, 22.907], [4.639, 8.471, 17.017], [8.379, 6.888, 21.808], [4.876, 1.636, 21.806], [3.205, 5.607, 19.197], [4.877, 6.885, 21.809], [5.404, 7.843, 13.004], [6.567, 5.139, 19.224], [5.008, 6.511, 19.712], [1.085, 2.626, 17.856], [1.319, 6.696, 19.599], [1.376, 10.767, 23.277], [6.766, 1.189, 17.743], [10.132, 5.479, 21.329], [1.558, 4.256, 18.955], [10.128, 9.474, 22.908], [1.377, 6.886, 21.813], [10.124, 10.728, 21.324], [1.296, 1.463, 19.623], [5.762, 6.948, 15.653], [3.126, 10.724, 21.322], [10.128, 4.222, 22.91], [6.629, 2.749, 21.518], [1.375, 3.073, 23.333], [3.212, 6.944, 17.717], [8.381, 7.911, 18.145], [9.841, 3.769, 17.796], [8.434, 6.602, 19.694], [8.379, 8.323, 23.335], [8.294, 9.363, 19.563], [4.877, 10.764, 23.278], [6.523, 10.343, 19.181], [10.129, 8.005, 21.518], [1.554, 3.236, 15.957], [7.181, 6.146, 17.572], [8.376, 10.765, 23.282], [3.032, 10.649, 19.091], [8.379, 1.637, 21.808], [3.128, 9.472, 22.906], [10.074, 10.486, 19.227], [1.377, 8.326, 23.336], [4.869, 1.368, 19.618], [8.532, 7.242, 15.776], [6.63, 10.722, 21.322], [3.127, 7.998, 21.52], [4.71, 9.421, 18.961], [10.017, 9.025, 17.786], [3.283, 5.321, 15.362], [5.114, 2.449, 17.82], [10.127, 2.756, 21.515], [1.707, 4.674, 14.246], [1.382, 9.448, 19.428], [6.628, 7.999, 21.519], [8.374, 5.514, 23.28], [1.432, 8.086, 17.846], [8.396, 1.403, 19.726], [6.693, 8.825, 17.603], [4.878, 3.072, 23.332], [3.124, 5.472, 21.326], [10.136, 5.2, 19.231], [4.627, 4.181, 18.803], [6.625, 5.473, 21.324], [3.127, 2.749, 21.519], [4.876, 5.514, 23.282], [3.126, 4.221, 22.91], [8.379, 3.073, 23.335], [1.375, 1.638, 21.804], [2.811, 9.482, 17.37], [4.878, 8.324, 23.333], [6.628, 4.22, 22.908], [1.377, 5.516, 23.289], [1.629, 0.843, 12.83], [2.7, 0.47, 14.888], [8.886, 5.241, 13.333], [2.65, 2.946, 13.722], [7.121, 9.103, 14.905], [8.359, 4.052, 19.673], [6.147, 3.293, 14.483], [10.072, 6.424, 17.585], [3.029, 1.715, 17.65], [8.375, 2.656, 18.344], [6.824, 3.61, 17.821], [3.023, 2.206, 15.339], [4.176, 6.498, 14.394], [0.557, 4.388, 12.474], [4.698, 2.645, 15.884], [2.598, 9.2, 12.906], [7.447, 4.904, 15.046], [3.964, 9.826, 14.269]]}, "run_times": ["melt and quench of 2 cells with the learned potential PET-MAD, 64 runs (162 atoms): 1,758 to 5,861 s each on 4 vCPUs (AMD EPYC, Intel Xeon).", "r²SCAN relaxation, 127 runs (162 atoms): 90 to 885 s each on 16 vCPUs (AMD EPYC, Intel Xeon).", "HSE06 single point, 4 runs (162 atoms): 445 to 780 s each on 16 vCPUs (AMD EPYC, Intel Xeon)."]}